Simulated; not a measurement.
{"formula": "YVO3", "space_group": "C2/c", "property": "relaxed structure and formation energy", "method": {"name": "r²SCAN+U (U = 1 eV on V)", "program": "dft", "known_error": "On oxides and halides with a U in our tests, it missed measured formation enthalpies by 0.03 eV per atom and volumes by 1% on average. Its competing phases and elements may have used any of our builds. Put on one zero, their energies agreed within 0.13 meV per atom in nine of ten, but about one magnetic run in fifty ended in another state."}, "notes": ["A learned potential took the relaxation's first steps, and DFT finished it. No distortion of lower symmetry was looked for, except any that an order of spins or orbitals brings, so the crystal may be unstable against one.", "The hull is built from a list of measured and predicted phases of these elements, in the same method. Most of those were relaxed by a learned potential and then loosely by DFT, which in a few left the potential's cell as it was.", "The energies of the metals with a U, and of O₂, F₂ and Cl₂, each have a shift that is fitted to measured formation enthalpies.", "A label such as V1 counts that element's sites, in the structure's order.", "The formation energy is relative to hcp Y (ferromagnetic in r²SCAN, unlike the real metal; the moments lower that metal by about 40 meV per Y atom), V's fitted energy and O₂'s fitted energy.", "Its gap is called direct or indirect in the zone of the magnetic cell, which is twice as large as the crystal's primitive cell and folds its bands.", "In our tests on oxides, the gap in r²SCAN with a U missed measured ones by 0.5 eV on average, and was about as often too wide as too narrow.", "r²SCAN+U can choose the wrong magnetic order, or give one to a crystal that really has none."], "caution": "Some of these results are doubtful; see the notes after them.", "structure": {"cell": {"a": 9.627, "b": 5.501, "c": 9.219, "beta": 110.49}, "sites": [["Y", "8f", 0.1418, 0.1905, 0.6338], ["V", "4c", 0.25, 0.25, 0], ["V", "4e", 0, 0.2814, 0.25], ["O", "8f", 0.0667, 0.2266, 0.0702], ["O", "8f", 0.1484, 0.4596, 0.8252], ["O", "8f", 0.1706, 0.0411, 0.3653]], "relaxed_in": "r²SCAN+U (U = 1 eV on V)", "before_relaxation": {"source": "a calculated one from the Alexandria database", "space_group": "C2/c", "cell": {"a": 9.687, "b": 5.571, "c": 9.532, "beta": 111.43}, "sites": [["Y", "8f", 0.141, 0.1919, 0.6374], ["V", "4c", 0.25, 0.25, 0], ["V", "4e", 0, 0.2746, 0.25], ["O", "8f", 0.0693, 0.2284, 0.0625], ["O", "8f", 0.1497, 0.4608, 0.8245], ["O", "8f", 0.1662, 0.0437, 0.3555]]}}, "values": {"formation_energy_eV_per_atom": -3.236, "energy_above_hull_meV_per_atom": 50, "band_gap_eV": 1.28, "gap_is_direct": true, "least_direct_gap_eV": 1.28, "density_g_per_cm3": 5.46, "volume_Å3_per_atom": 11.43, "magnetic_order": "antiferromagnetic", "kind_of_order_is_decided_in_this_method": true, "net_moment_μB_per_formula_unit": 0.0, "dimensions_of_bonding": 3, "is_polar": false, "nearest_neighbours_Å": {"V–O": 1.94, "Y–O": 2.23}, "neighbours": {"Y": "7 O (6 at 2.23 to 2.42 and 1 at 2.71 Å) [2 more O at 3.19 to 3.27 Å]", "V1": "6 O (2 at 1.94, 2 at 2.01 and 2 at 2.09 Å) [VO₆ octahedron, angles 87 to 93°]", "V2": "6 O (2 at 1.96, 2 at 2.00 and 2 at 2.09 Å) [VO₆ octahedron, angles 84 to 103°]", "O1": "2 V at 2.00 and 2.09 Å and 2 Y at 2.23 and 2.42 Å", "O2": "2 V at 1.94 and 1.96 Å (145° apart) and 2 Y at 2.29 and 2.30 Å", "O3": "2 V at 2.01 and 2.09 Å (152° apart) and 3 Y (1 at 2.33, 1 at 2.42 and 1 at 2.71 Å)"}, "shortest_distances_of_other_pairs_Å": {"Y–V": 3.06, "Y–Y": 3.64, "V–V": 3.72}, "lowest_mixture_of_other_formulas": [{"formula": "Y3VO6", "space_group": "R-3", "share_of_atoms": 0.667, "formation_energy_eV_per_atom": -3.6, "structure_is_from": "Alexandria"}, {"formula": "V2O3", "space_group": "C2/c", "share_of_atoms": 0.333, "formation_energy_eV_per_atom": -2.517, "structure_is_from": "the Materials Project"}], "energy_above_that_mixture_meV_per_atom": 4}, "measured": ["Measured on YVO3 (perovskite, Pnma): band gap 1.7 eV (single crystal, RIXS at O K edge).", "Measured on YVO3 (orthorhombic distorted perovskite, Pnma): band gap 1.6 eV (single crystal, spectroscopic ellipsometry).", "Measured on YVO3 (orthorhombic perovskite, G-type spin and C-type orbital order, Pnma): band gap 1.5 eV (single crystal, 10 K, reflectivity with Kramers-Kronig analysis).", "Measured on YVO3 (Pnma): optical gap 1.6 eV (at a low temperature, by spectroscopic ellipsometry, on a single crystal).", "Measured on YVO3 (Pnma): volume 11.14 Å³/atom (diffraction)."], "notes_on_the_results": {"notes": ["Through its 7 O, Y shares a face with 1 V, edges with 4 Y and 4 V, and corners with 2 Y and 3 V. Through its 6 O, V1 shares faces with 2 Y, edges with 2 Y, and corners with 4 Y and 6 V (V–O–V 143 to 152°). Through its 6 O, V2 shares edges with 6 Y, and corners with 2 Y and 6 V (V–O–V 143 to 152°).", "The crystal lies 50 meV per atom above another structure of this formula, a measured one (COD 1531189) in space group Pnma. That structure has a formation energy of −3.285 eV per atom and 11.3 Å³ per atom, and is listed with 20 atoms in its primitive cell. On its own mesh of k-points, that structure's gap is 1.4 eV in r²SCAN+U (a full calculation may find another magnetic order, and a gap that differs by about 1 eV).", "In its magnetic order, a distortion strains the crystal by up to 0.2%, which is averaged out in the structure that is given.", "Occupations of the d shells' natural orbitals, out of 1 for each spin, with U = 1 eV on V: V1, majority 0.98, 0.97, 0.27, 0.22, 0.17 and minority 0.23, 0.20, 0.12, 0.08 × 2; V2, majority 0.98, 0.96, 0.26, 0.24, 0.16 and minority 0.22, 0.21, 0.11, 0.08 × 2.", "The electrons with a U may settle in several states, and this is the lowest that a search found in this cell."]}, "run_times": {"relaxation_and_ground_state": ["The learned potential PET-OMat, first guess at the structure, which DFT may not use (20 atoms): 8 s on 4 vCPUs (AMD EPYC).", "r²SCAN+U single point, 6 runs (20 atoms, 50 k-points): from 12 s (light settings) to 31 s (spin-polarised, light settings) on 4 vCPUs, summing to 2.1 min.", "r²SCAN+U single point, 17 runs (spin-polarised): from 8 s (40 atoms, 12 k-points, light settings) to 56 s (40 atoms, 96 k-points) on 16 vCPUs (AMD EPYC), summing to 7.3 min.", "r²SCAN+U search for the lowest filling of the orbitals (20 atoms, 15 k-points, spin-polarised, light settings): 71 s on 4 vCPUs (AMD EPYC).", "r²SCAN+U search for the lowest filling of the orbitals (40 atoms, 8 k-points, spin-polarised, light settings): 25 s on 16 vCPUs (AMD EPYC).", "r²SCAN+U relaxation, 4 runs (spin-polarised): from 24 s (20 atoms, 50 k-points, 7 steps) to 1.7 min (40 atoms, 96 k-points, 6 steps) on 16 vCPUs (AMD EPYC), summing to 3.3 min.", "r²SCAN+U single point with band energies, 2 runs (40 atoms, 96 k-points, spin-polarised): 62 s (bands at 68 k-points) and 68 s (bands at 32 k-points) on 16 vCPUs (AMD EPYC).", "Together these used 3.7 vCPU-hours."]}}